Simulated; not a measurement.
{"material": "amorphous SiO₂/largely crystalline HfO₂ with an oxide layer of 75% Li and 25% Ca", "family": "dipole layers between amorphous silica and largely crystalline hafnia", "design": {"dopant": "Li", "codopant": "Ca", "share": 25}, "added_cations_1e14_per_cm2": {"Ca": 1.81, "Li": 5.44}, "method": "Learned potentials made this structure. NEP89 quenched the two films, and PET-MAD relaxed them, and then, with every mass set to 25 u, melted the middle of the stack at 5000 K, held it at 3200 K for 4.5 ps, cooled it to 1400 K in 9 ps and then to 100 K, and relaxed it. r²SCAN at 500 eV (PAW, Γ point, dipole correction) then relaxed it for up to 12 steps, towards 0.12 eV/Å. Atoms tagged 0 stayed where the potentials put them, and those tagged 2 moved as one body. The undoped stacks' and crystalline oxides' values were calculated beforehand in the DFT code, with the same PAW files. A threshold shift is the vacuum step of a blank, which is the same stack with a layer of HfO₂, less this stack's.", "check_against_measurements": "This method missed its check: for six elements, differences between mean shifts were 0.32 V off, where 0.25 was allowed and predicting no change gives 0.44. That supports a large change's direction, and not its size. The other quantities are unchecked. No measured shift was compared for Ca. No measured shift was compared for Li.", "limits": "There is no silicon channel, gate metal or fixed charge, and the layer was put at the interface by hand. The potentials have no explicit long-range electrostatics. PET-MAD's energies favour large dipoles more than r²SCAN's do, so it probably exaggerates differences between layers. The slab's free faces can set its gap. The melt's height is fixed by an assumed volume for each oxide, which the added thickness mostly repeats.", "note": "This is one small glass. Its step scatters from glass to glass by 0.6 to 1.2 V, depending on the layer, so only the mean of many is a prediction. A state's shares are as the DFT code divides it among the atoms, and another division would give other shares.", "zero_of_the_shifts": "The blank only adds HfO₂ to HfO₂, which should shift nothing, yet its vacuum step lies 0.26 ± 0.05 V from that of the stack with no layer, for an unknown cause. So the zero of these shifts is unsure by about that much, and those from the blank were mostly more negative than the measured ones.", "threshold_shift_of_all_cells_V": {"mean": -0.872, "standard_error": 0.086, "cells": 127, "mean_from_the_stack_with_no_layer": -0.613}, "r2SCAN": {"vacuum_step_hafnia_less_silica_eV": -0.833, "slab_gap_eV": 3.963, "highest_filled_state_shares": {"O": 0.95, "Si": 0.0, "Hf": 0.05, "Li": 0.0, "Ca": 0.0}, "lowest_empty_state_shares": {"O": 0.55, "Si": 0.02, "Hf": 0.22, "Li": 0.09, "Ca": 0.13}, "threshold_shift_V": -0.55, "largest_force_left_eV_per_angstrom": 0.08, "dopants": {"Ca": {"effective_coordination_number": 3.87, "oxygen_bond_angstrom": 2.275, "share_of_its_oxygens_on_Si": 0.0, "share_of_its_oxygens_on_Hf": 1.0}, "Li": {"effective_coordination_number": 3.13, "oxygen_bond_angstrom": 1.97, "share_of_its_oxygens_on_Si": 0.56, "share_of_its_oxygens_on_Hf": 0.67}}, "Si_O_Si_bridges": 44, "oxygens_on_one_Si": 9, "O_O_bonds": 0}, "structure_from_the_learned_potentials": {"cell_angstrom": [10.5, 10.5, 28.0], "elements": "O O O O O O O O Si O Si O O O Si O Si O O Si O Si O O Si Si Si O O O Si O O O Si O Si O O O Si O O O O O O O O Si Si Si Si O Si O O O O Si O O Si O Si O Si O O O Si Si Hf O O Hf Hf O O O O Hf O O O O O Hf O Hf O O O O Hf O O Hf O Hf O Hf O O O O O O Hf O O O O Hf Hf Hf O Hf O O Hf O O O Hf O Hf O O O Hf Hf O O Hf O Hf O O O Hf O Hf O O Li Li O O Li O O Ca Li Li Li Ca", "tags": "0010101011011011001010000001111001010101011010001010001011110011101010112121222212122121111211212112121222112222121121221121221221221121111212111111111111111", "positions_angstrom": [[5.346, 7.885, 5.606], [6.791, 5.822, 6.007], [8.226, 9.705, 10.39], [0.037, 2.566, 6.822], [7.076, 6.96, 11.784], [3.437, 4.273, 8.241], [8.756, 5.09, 12.308], [1.665, 0.792, 5.854], [1.557, 8.561, 15.838], [6.826, 1.438, 10.394], [1.586, 2.216, 6.616], [7.309, 4.88, 10.089], [0.534, 6.446, 11.696], [2.336, 8.826, 7.352], [7.999, 0.61, 9.592], [2.175, 3.245, 10.454], [7.77, 0.373, 6.455], [4.191, 5.452, 5.982], [4.942, 2.122, 12.083], [1.474, 7.513, 7.829], [4.484, 0.157, 10.536], [8.383, 5.905, 6.276], [7.542, 0.557, 8.05], [5.347, 9.317, 7.802], [9.937, 8.491, 6.066], [5.214, 8.133, 8.917], [2.143, 9.734, 5.991], [0.431, 3.801, 12.196], [1.549, 5.205, 14.714], [0.406, 9.236, 10.962], [10.188, 0.218, 11.231], [5.153, 6.782, 8.002], [8.458, 3.424, 8.141], [3.922, 9.358, 12.698], [2.932, 2.97, 9.056], [7.193, 9.418, 16.44], [5.375, 6.476, 6.405], [6.729, 7.98, 9.408], [8.534, 5.994, 7.901], [4.274, 8.194, 10.233], [9.028, 3.075, 6.643], [1.278, 9.616, 17.017], [9.902, 4.785, 9.909], [8.937, 9.77, 6.156], [2.613, 9.274, 14.81], [9.098, 7.178, 5.529], [3.725, 9.862, 5.55], [1.899, 6.135, 7.049], [1.038, 1.131, 11.418], [8.52, 4.809, 9.012], [3.907, 8.545, 14.12], [2.922, 4.879, 6.81], [5.168, 9.394, 6.174], [10.449, 7.977, 7.521], [7.556, 8.197, 10.758], [0.84, 8.941, 5.287], [6.349, 9.194, 11.737], [9.5, 1.127, 9.977], [9.086, 7.444, 10.422], [1.492, 2.609, 11.793], [6.382, 10.398, 5.741], [2.355, 1.893, 8.002], [0.177, 7.69, 10.557], [4.435, 2.448, 9.476], [5.202, 1.607, 10.584], [8.192, 1.866, 5.947], [4.796, 9.3, 11.335], [2.261, 3.598, 6.018], [1.324, 7.307, 9.439], [8.988, 4.465, 5.792], [10.155, 5.04, 11.486], [7.237, 5.375, 11.647], [3.979, 2.502, 22.288], [4.181, 4.268, 19.377], [2.69, 4.256, 22.658], [10.327, 6.139, 15.668], [1.313, 4.254, 21.188], [0.191, 9.505, 20.891], [7.971, 5.998, 20.697], [7.965, 9.5, 20.697], [5.234, 8.708, 15.036], [3.975, 9.502, 22.288], [1.374, 4.242, 19.099], [5.444, 6.004, 20.89], [5.13, 7.753, 22.709], [8.318, 6.479, 15.459], [2.717, 9.503, 20.705], [5.113, 5.751, 18.442], [9.868, 4.131, 15.235], [6.755, 7.499, 16.197], [3.553, 6.993, 13.863], [7.935, 7.751, 22.649], [3.832, 7.239, 18.656], [4.815, 2.164, 17.678], [1.312, 7.756, 21.19], [3.221, 4.92, 17.289], [2.684, 0.753, 22.659], [5.532, 0.192, 16.242], [1.346, 7.907, 19.128], [3.981, 6.002, 22.286], [2.188, 7.167, 16.436], [6.564, 4.254, 21.183], [5.027, 1.181, 14.599], [10.376, 7.755, 22.713], [5.131, 4.253, 22.71], [2.687, 7.756, 22.661], [4.075, 3.993, 14.605], [2.017, 2.624, 16.611], [9.224, 9.502, 22.28], [2.721, 6.006, 20.704], [0.193, 2.505, 20.892], [5.44, 9.505, 20.893], [6.217, 4.604, 12.584], [9.226, 2.504, 22.281], [6.714, 2.43, 18.35], [1.238, 3.119, 14.923], [5.127, 0.754, 22.712], [3.028, 2.9, 18.485], [7.934, 0.756, 22.646], [10.374, 0.754, 22.71], [3.519, 5.643, 15.444], [0.222, 8.093, 15.037], [7.937, 4.256, 22.658], [6.837, 7.294, 18.202], [6.557, 0.755, 21.18], [7.968, 2.512, 20.697], [2.018, 6.114, 18.499], [0.196, 6.006, 20.897], [10.378, 4.252, 22.712], [2.002, 0.849, 18.928], [1.31, 0.754, 21.188], [9.225, 6.002, 22.283], [8.631, 3.104, 17.668], [10.384, 1.518, 15.273], [6.56, 7.754, 21.18], [7.109, 1.465, 16.56], [8.703, 2.494, 15.802], [6.729, 4.406, 19.01], [5.348, 6.045, 16.333], [2.719, 2.501, 20.706], [5.536, 3.028, 13.757], [5.441, 2.505, 20.892], [2.685, 9.456, 18.583], [6.792, 0.645, 19.117], [2.214, 2.405, 13.245], [1.934, 6.329, 13.042], [3.631, 0.917, 13.238], [0.028, 6.027, 17.563], [4.217, 9.885, 17.462], [7.558, 0.076, 12.239], [7.394, 3.138, 14.473], [9.357, 0.207, 12.602], [8.058, 9.43, 18.481], [8.112, 4.842, 14.143], [1.119, 1.002, 17.067], [10.152, 10.362, 14.193], [9.086, 4.914, 18.905]]}, "structure_after_r2SCAN": {"cell_angstrom": [10.5, 10.5, 28.0], "elements": "O O O O O O O O Si O Si O O O Si O Si O O Si O Si O O Si Si Si O O O Si O O O Si O Si O O O Si O O O O O O O O Si Si Si Si O Si O O O O Si O O Si O Si O Si O O O Si Si Hf O O Hf Hf O O O O Hf O O O O O Hf O Hf O O O O Hf O O Hf O Hf O Hf O O O O O O Hf O O O O Hf Hf Hf O Hf O O Hf O O O Hf O Hf O O O Hf Hf O O Hf O Hf O O O Hf O Hf O O Li Li O O Li O O Ca Li Li Li Ca", "tags": "0010101011011011001010000001111001010101011010001010001011110011101010112121222212122121111211212112121222112222121121221121221221221121111212111111111111111", "positions_angstrom": [[5.346, 7.885, 5.606], [6.791, 5.822, 6.007], [8.198, 9.764, 10.379], [0.037, 2.566, 6.822], [7.118, 6.999, 11.759], [3.437, 4.273, 8.241], [8.704, 5.1, 12.273], [1.665, 0.792, 5.854], [1.638, 8.901, 15.775], [6.913, 1.579, 10.354], [1.586, 2.216, 6.616], [7.284, 4.912, 10.034], [0.503, 6.495, 11.701], [2.336, 8.826, 7.352], [8.04, 0.667, 9.582], [2.139, 3.281, 10.426], [7.77, 0.373, 6.455], [4.191, 5.452, 5.982], [5.026, 2.105, 12.099], [1.474, 7.513, 7.829], [4.671, 0.187, 10.394], [8.383, 5.905, 6.276], [7.542, 0.557, 8.05], [5.347, 9.317, 7.802], [9.937, 8.491, 6.066], [5.214, 8.133, 8.917], [2.143, 9.734, 5.991], [0.414, 3.853, 12.206], [1.607, 5.502, 14.645], [0.422, 9.282, 10.972], [10.235, 0.276, 11.247], [5.153, 6.782, 8.002], [8.458, 3.424, 8.141], [3.993, 9.598, 12.649], [2.932, 2.97, 9.056], [7.243, 9.742, 16.442], [5.375, 6.476, 6.405], [6.732, 7.995, 9.398], [8.534, 5.994, 7.901], [4.294, 8.232, 10.25], [9.028, 3.075, 6.643], [1.357, 9.964, 16.945], [9.892, 4.806, 9.915], [8.937, 9.77, 6.156], [2.716, 9.595, 14.763], [9.098, 7.178, 5.529], [3.725, 9.862, 5.55], [1.899, 6.135, 7.049], [1.076, 1.186, 11.486], [8.52, 4.809, 9.012], [3.991, 8.822, 14.092], [2.922, 4.879, 6.81], [5.168, 9.394, 6.174], [10.449, 7.977, 7.521], [7.564, 8.245, 10.739], [0.84, 8.941, 5.287], [6.384, 9.202, 11.759], [9.566, 1.133, 9.952], [9.095, 7.513, 10.388], [1.509, 2.688, 11.805], [6.382, 10.398, 5.741], [2.355, 1.893, 8.002], [0.177, 7.739, 10.555], [4.436, 2.504, 9.513], [5.284, 1.674, 10.573], [8.192, 1.866, 5.947], [4.857, 9.38, 11.297], [2.261, 3.598, 6.018], [1.324, 7.333, 9.442], [8.988, 4.465, 5.792], [10.128, 5.085, 11.493], [7.206, 5.416, 11.58], [4.009, 2.868, 22.244], [4.209, 4.625, 19.349], [2.72, 4.622, 22.614], [10.41, 6.486, 15.579], [1.344, 4.62, 21.144], [0.221, 9.871, 20.847], [8.001, 6.364, 20.653], [7.996, 9.865, 20.652], [5.309, 8.998, 15.012], [4.006, 9.868, 22.244], [1.422, 4.598, 19.049], [5.474, 6.369, 20.846], [5.16, 8.118, 22.665], [8.392, 6.838, 15.421], [2.748, 9.869, 20.661], [5.142, 6.104, 18.405], [9.894, 4.488, 15.148], [6.819, 7.827, 16.177], [3.628, 7.273, 13.828], [7.966, 8.117, 22.605], [3.861, 7.595, 18.612], [4.871, 2.51, 17.638], [1.343, 8.121, 21.146], [3.272, 5.259, 17.262], [2.715, 1.119, 22.615], [5.589, 0.53, 16.291], [1.366, 8.261, 19.076], [4.011, 6.368, 22.242], [2.252, 7.5, 16.368], [6.595, 4.62, 21.139], [5.042, 1.438, 14.643], [10.406, 8.121, 22.669], [5.162, 4.619, 22.666], [2.718, 8.121, 22.617], [4.097, 4.282, 14.539], [2.032, 2.996, 16.552], [9.254, 9.868, 22.236], [2.751, 6.372, 20.66], [0.224, 2.871, 20.848], [5.47, 9.871, 20.849], [6.081, 4.68, 12.402], [9.256, 2.87, 22.237], [6.766, 2.796, 18.314], [1.25, 3.415, 14.854], [5.157, 1.12, 22.668], [3.058, 3.265, 18.446], [7.964, 1.121, 22.601], [10.404, 1.12, 22.665], [3.581, 5.927, 15.408], [0.294, 8.458, 14.972], [7.967, 4.622, 22.614], [6.919, 7.6, 18.173], [6.587, 1.12, 21.136], [7.998, 2.878, 20.653], [2.054, 6.466, 18.452], [0.227, 6.372, 20.852], [10.409, 4.618, 22.667], [2.038, 1.212, 18.867], [1.341, 1.12, 21.144], [9.256, 6.368, 22.239], [8.64, 3.553, 17.602], [10.37, 1.855, 15.222], [6.59, 8.12, 21.135], [7.201, 1.779, 16.557], [8.711, 2.884, 15.767], [6.742, 4.767, 18.974], [5.395, 6.383, 16.294], [2.749, 2.866, 20.662], [5.522, 3.235, 13.727], [5.472, 2.871, 20.848], [2.709, 9.809, 18.547], [6.825, 1.001, 19.07], [2.281, 2.584, 13.235], [2.06, 6.498, 12.956], [3.678, 1.079, 13.28], [0.094, 6.378, 17.466], [4.276, 10.194, 17.475], [7.571, 0.119, 12.237], [7.316, 3.552, 14.526], [9.363, 0.292, 12.588], [8.145, 9.83, 18.452], [8.14, 5.214, 14.186], [1.168, 1.349, 17.025], [10.142, 10.613, 14.246], [9.024, 5.414, 18.786]]}, "run_times": ["melt and quench of 2 cells with the learned potential PET-MAD, 64 runs (157 atoms): 1,968 to 5,883 s each on 4 vCPUs (AMD EPYC, Intel Xeon).", "r²SCAN relaxation, 127 runs (157 atoms): 94 to 970 s each on 16 vCPUs (AMD EPYC, Intel Xeon).", "HSE06 single point, 4 runs (157 atoms): 369 to 795 s each on 16 vCPUs (AMD EPYC, Intel Xeon)."]}